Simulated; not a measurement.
{"formula": "MgAl2Te3Se", "space_group": "P1", "property": "Bader charges", "method": {"name": "r²SCAN+rVV10, with Bader's analysis of the density", "program": "our DFT code", "known_error": "In our tests on over 100 crystals, our DFT code's and VASP's mean charges of an element differed by 0.01 e in the median, and by about 0.3 e at most, in perchlorates, where our DFT code's match a calculation with all the electrons."}, "notes": ["A Bader charge is not an oxidation state: in a salt it's usually smaller, and in an alloy it also counts how the atoms share the space.", "Our own script averages the atoms' charges, and gives any maximum of the density on a bond between two like atoms of a non-metal or metalloid to those atoms.", "The values leave out spin–orbit coupling.", "The remaining notes are on the crystal's structure and ground state.", "The gap in r²SCAN+rVV10 is typically 20 to 30% too narrow, by our tests.", "With spin–orbit coupling a gap in r²SCAN+rVV10 is usually too narrow, so it needn't be nearer the real one than the gap without."], "values": {"mean_charges_e": {"Mg": 1.61, "Al": 2.06, "Te": -1.4, "Se": -1.53}, "mean_basin_volumes_Å3": {"Mg": 7.5, "Al": 7.9, "Te": 49.4, "Se": 41.6}}, "structure": {"cell": {"a": 6.065, "b": 6.126, "c": 7.12, "alpha": 115.15, "beta": 113.92, "gamma": 90.99}, "sites": [["Mg", "1a", 0, 0, 0], ["Al", "1a", 0.5259, 0.5261, 0.0039], ["Al", "1a", 0.7603, 0.286, 0.5198], ["Te", "1a", 0.1463, 0.1438, 0.7357], ["Te", "1a", 0.4037, 0.8854, 0.2825], ["Te", "1a", 0.9043, 0.4293, 0.2813], ["Se", "1a", 0.6249, 0.6222, 0.7473]], "relaxed_in": "r²SCAN+rVV10", "starting_structure": "a calculated one from the Open Quantum Materials Database"}, "ground_state": {"method": "r²SCAN+rVV10", "program": "our DFT code", "energy_above_hull_meV_per_atom": 10, "magnetic_order": "none"}, "run_times": {"this_property": ["Our DFT code, r²SCAN+rVV10 single point with Bader charges (7 atoms, 180 k-points): 14 s on 16 vCPUs (AMD EPYC)."]}}